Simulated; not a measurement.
{"formula": "CdP2", "space_group": "Pna2_1", "property": "doping limits", "method": {"name": "r²SCAN supercells of the charged native defects, at one k-point, corrected for their size, and set against HSE06's band edges", "program": "VASP 6.6.1, with our DFT code for the band edges and the permittivity, and pydefect 0.10.1 for the correction", "known_error": "Where two crystals' limits differed by 0.75 eV or more, the one with the lower value had reached the higher measured carrier density in 26 of 26 p-type pairs, mostly against three oxides, and 36 of 47 n-type ones, and in wide gaps the limits can be too hopeful by 0.7 eV or more."}, "notes": ["The limits are from vacancies of Cd and P; interstitial Cd and P; the antisites Cd on P and P on Cd. Net charges are in brackets, with any spin. The elements' usual charges are no guide here, so each is taken with its electrons paired at growing charges of both signs, up to one that is too great for it, and beyond 4 only as far as its ions' full charges lead. Unpaired electrons are tried where one of those states has a level for them. A listed state needn't be the defect's stable one anywhere in the gap, and at a high charge may include carriers that the host traps beside it. A defect that rebuilds its bonds in a way that wasn't calculated may cost less, which would make a limit too hopeful. The supercell has 48 atoms, and its images lie 10.9 Å apart. There, at one mean-value k-point, away from Γ, VASP relaxed 96 defect structures with PBEsol, and then, with r²SCAN, each defect's best at each charge that it held. A relaxation stops, often at its first step in the second functional, once it is predicted to gain under 4 meV more in the first or 8 meV in the second, and that gain is counted. One that runs out of steps may have up to 50 meV left. The size correction (after Kumagai and Oba) uses a static permittivity of 10.4 to 11.0 by axis.", "A limit is the Fermi level at which the first of these native defects costs nothing, and says nothing of whether a dopant dissolves or is shallow.", "The remaining notes are on the crystal's structure and ground state.", "The gap in r²SCAN is typically 20 to 30% too narrow, by our tests."], "caution": "Some of these results are doubtful; see the notes after them.", "structure": {"cell": {"a": 9.931, "b": 5.434, "c": 5.202}, "sites": [["Cd", "4a", 0.1522, 0.1009, 0], ["P", "4a", 0.0065, 0.726, 0.1489], ["P", "4a", 0.12, 0.4409, 0.3456]], "relaxed_in": "r²SCAN", "starting_structure": "a measured one from the Crystallography Open Database"}, "values": {"host_band_gap_eV": 2.11, "p_type_limit_above_valence_band_eV": -0.31, "n_type_limit_below_conduction_band_eV": 0.0, "growth_for_these_limits": "the best for each doping"}, "ground_state": {"method": "r²SCAN", "program": "our DFT code", "energy_above_hull_meV_per_atom": 0, "magnetic_order": "none"}, "notes_on_the_results": {"notes": ["Aligned by the mean electrostatic potential, HSE06's valence-band top lies 0.28 eV below r²SCAN's, and its conduction-band bottom 0.20 eV above r²SCAN's, whose gap is 1.64 eV with the supercell's settings. The chemical potentials are bounded by the crystal's competing phases, calculated in our DFT code with r²SCAN at 0 K. Any lower form of its own formula is ignored.", "p-type limit: −0.31 eV, counted from the valence-band top into the gap, and so inside the band. Only with the Fermi level there would interstitial Cd (2+) and P on Cd (3+) cost nothing. This is in the growth that favours p-type doping most, with chemical potentials, counted from the elements at 0 K, of −0.42 eV for Cd and −0.09 eV for P.", "In that growth, with the Fermi level at the valence-band top, the formation energies, in the order in which the donors would pin it, are 0.61 eV for interstitial Cd (2+), 0.92 eV for P on Cd (3+), 0.82 eV for P on Cd (2+, spin 1/2), 1.71 eV for interstitial P (3+), 2.33 eV for Cd on P (3+), 2.41 eV for the P vacancy (3+), 1.69 eV for Cd on P (2+, spin 1/2), 1.75 eV for the P vacancy (2+, spin 1/2), 1.77 eV for interstitial P (2+, spin 1/2), 1.23 eV for the P vacancy (+), 5.04 eV for the Cd vacancy (4+), 1.26 eV for interstitial P (+), 1.27 eV for P on Cd (+), 3.81 eV for the Cd vacancy (3+, spin 1/2), 1.33 eV for Cd on P (+), 1.51 eV for interstitial Cd (+, spin 1/2), 3.47 eV for the Cd vacancy (2+) and 3.13 eV for the Cd vacancy (+, spin 3/2). Where a defect costs more at a greater charge, by these energies it never takes that charge with the Fermi level in the gap. Interstitial Cd (2+) has 5 P at 2.61 to 3.04 Å and 2 Cd at 2.80 to 2.86 Å.", "n-type limit: 0.00 eV, counted from the conduction-band bottom into the gap. With the Fermi level there, the Cd vacancy (2−) costs nothing. By HSE06's edges that is too near the edge to tell whether n-type doping is hindered. This is in the growth that favours n-type doping most, with chemical potentials, counted from the elements at 0 K, of −0.07 eV for Cd and −0.27 eV for P, in equilibrium with solid Cd₃P₂ from the Materials Project.", "In that growth, with the Fermi level at the conduction-band bottom, the formation energies, in the order in which the acceptors would pin it, are 0.00 eV for the Cd vacancy (2−), 0.68 eV for the P vacancy (3−), 0.74 eV for the P vacancy (2−, spin 1/2), 1.23 eV for Cd on P (2−, spin 1/2), 1.84 eV for P on Cd (3−), 1.91 eV for Cd on P (3−), 0.87 eV for Cd on P (−), 1.77 eV for P on Cd (2−, spin 1/2), 0.95 eV for the P vacancy (−), 3.12 eV for interstitial P (3−), 1.54 eV for the Cd vacancy (−, spin 1/2), 1.59 eV for interstitial P (−) and 1.70 eV for P on Cd (−). Where a defect costs more at a greater charge, by these energies it never takes that charge with the Fermi level in the gap. Around the Cd vacancy (2−), its 4 nearest P (at first 2.55 to 2.62 Å away) move about 0.15 Å inwards.", "Interstitial Cd (4+), interstitial Cd (3+), Cd on P (5+) and Cd on P (4+) are left out, since each doesn't hold that charge here, and takes electrons from the valence band or from distant atoms. The Cd vacancy (4−), the Cd vacancy (3−), interstitial Cd (2−), interstitial Cd (−), interstitial P (2−), P on Cd (5−) and P on Cd (4−) are left out, since each doesn't hold that charge here, and gives electrons to the conduction band or to distant atoms. Whether a defect holds a charge was tested only in PBEsol or r²SCAN, so a state that is left out might be held with the Fermi level between r²SCAN's band edge and HSE06's. Both limits lie beyond r²SCAN's own band edges, so such a state could pin the Fermi level sooner. A hole or an electron in a wide orbital that is made of a band's own states is taken to move with that band's edge from r²SCAN to HSE06. The formation energies above include that change, which is 1.11 eV for the Cd vacancy (2+), 1.66 eV for the Cd vacancy (4+), 1.11 eV for the Cd vacancy (3+, spin 1/2), 0.83 eV for the Cd vacancy (+, spin 3/2), 0.55 eV for the P vacancy (3+), 0.28 eV for the P vacancy (2+, spin 1/2), 0.28 eV for interstitial P (2+, spin 1/2), 0.55 eV for Cd on P (3+), 0.28 eV for Cd on P (2+, spin 1/2), 0.28 eV for the Cd vacancy (−, spin 1/2), 0.39 eV for Cd on P (3−) and 0.20 eV for Cd on P (2−, spin 1/2).", "Another form of this crystal is 1 meV per atom lower, so this one may be unstable to a distortion that this supercell can't hold."]}, "run_times": {"this_property": ["Our DFT code, r²SCAN single point (12 atoms, 36 k-points): 11 s on 4 vCPUs (AMD EPYC).", "Our DFT code, HSE06 single point with band energies (12 atoms, 54 k-points, bands at 8 k-points): 2.1 min on 16 vCPUs (AMD EPYC).", "Our DFT code, r²SCAN single point with band energies (12 atoms, 64 k-points, bands at 4 k-points): 14 s on 4 vCPUs (AMD EPYC).", "Our DFT code, r²SCAN DFPT Γ-point phonons, permittivity and Born charges with their ground state (12 atoms, 75 k-points, 75-point k-mesh for the density and further k-points of its own for the field's response): 48 s on 16 vCPUs (AMD EPYC).", "pydefect, finite-size charge corrections, 129 runs: 2 to 3 s each on 4 vCPUs, summing to 4.4 min.", "Its runs, timed or not, include those on the perfect crystal, and any on an element, but not those behind its hull of competing phases."]}}